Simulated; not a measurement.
{"material": "amorphous SiO₂/largely crystalline HfO₂ with an oxide layer of 50% Ge and 50% Ra", "family": "dipole layers between amorphous silica and largely crystalline hafnia", "design": {"dopant": "Ra", "codopant": "Ge", "share": 50}, "added_cations_1e14_per_cm2": {"Ge": 3.63, "Ra": 3.63}, "method": "Learned potentials made this structure. NEP89 quenched the two films, and PET-MAD relaxed them, and then, with every mass set to 25 u, melted the middle of the stack at 5000 K, held it at 3200 K for 4.5 ps, cooled it to 1400 K in 9 ps and then to 100 K, and relaxed it. r²SCAN at 500 eV (PAW, Γ point, dipole correction) then relaxed it for up to 12 steps, towards 0.12 eV/Å. Atoms tagged 0 stayed where the potentials put them, and those tagged 2 moved as one body. The undoped stacks' and crystalline oxides' values were calculated beforehand in the DFT code, with the same PAW files. A threshold shift is the vacuum step of a blank, which is the same stack with a layer of HfO₂, less this stack's.", "check_against_measurements": "This method missed its check: for six elements, differences between mean shifts were 0.32 V off, where 0.25 was allowed and predicting no change gives 0.44. That supports a large change's direction, and not its size. The other quantities are unchecked. No measured shift was compared for Ge. No measured shift was compared for Ra.", "limits": "There is no silicon channel, gate metal or fixed charge, and the layer was put at the interface by hand. The potentials have no explicit long-range electrostatics. PET-MAD's energies favour large dipoles more than r²SCAN's do, so it probably exaggerates differences between layers. The slab's free faces can set its gap. The melt's height is fixed by an assumed volume for each oxide, which the added thickness mostly repeats.", "note": "This is one small glass. Its step scatters from glass to glass by 0.6 to 1.2 V, depending on the layer, so only the mean of many is a prediction. A state's shares are as the DFT code divides it among the atoms, and another division would give other shares.", "zero_of_the_shifts": "The blank only adds HfO₂ to HfO₂, which should shift nothing, yet its vacuum step lies 0.26 ± 0.05 V from that of the stack with no layer, for an unknown cause. So the zero of these shifts is unsure by about that much, and those from the blank were mostly more negative than the measured ones.", "threshold_shift_of_all_cells_V": {"mean": -0.895, "standard_error": 0.082, "cells": 118, "mean_from_the_stack_with_no_layer": -0.644}, "r2SCAN": {"vacuum_step_hafnia_less_silica_eV": -0.97, "slab_gap_eV": 3.441, "highest_filled_state_shares": {"O": 0.95, "Si": 0.0, "Hf": 0.05, "Ge": 0.0, "Ra": 0.0}, "lowest_empty_state_shares": {"O": 0.62, "Si": 0.06, "Hf": 0.02, "Ge": 0.27, "Ra": 0.04}, "threshold_shift_V": -0.6, "largest_force_left_eV_per_angstrom": 0.245, "dopants": {"Ge": {"effective_coordination_number": 4.06, "oxygen_bond_angstrom": 1.776, "share_of_its_oxygens_on_Si": 0.54, "share_of_its_oxygens_on_Hf": 0.15}, "Ra": {"effective_coordination_number": 4.95, "oxygen_bond_angstrom": 2.711, "share_of_its_oxygens_on_Si": 0.19, "share_of_its_oxygens_on_Hf": 0.75}}, "Si_O_Si_bridges": 42, "oxygens_on_one_Si": 12, "O_O_bonds": 0}, "structure_from_the_learned_potentials": {"cell_angstrom": [10.5, 10.5, 30.0], "elements": "O Si Si O O Si Si O O Si O O O O O O Si Si O O O O O Si O O O O O Si O O Si Si Si O O O O O Si O Si O O Si O Si O O O O O O Si Si Si O Si O Si O O O O O Si Si Si O O O O O O O Hf O O Hf Hf O Hf O Hf O O Hf O O O Hf O O Hf O Hf O O Hf O O O O Hf O O O Hf Hf O O O Hf O Hf O Hf O O O Hf O Hf O Hf O O O Hf O O Hf O O Hf O Hf O O O Hf O O Ge Ge Ra Ge O O O Ra O O Ra O O O O O O Ra Ge O", "tags": "01110110100100100000110011110000010110001101001101000110001101001101100012212112121121211212222111121122221221122221211121122112121112212211212211111111111111111111", "positions_angstrom": [[3.617, 1.126, 7.569], [1.365, 2.093, 10.835], [8.33, 1.108, 12.127], [8.278, 1.08, 10.511], [2.63, 7.328, 5.742], [7.15, 6.197, 12.013], [4.176, 9.735, 12.295], [6.095, 4.151, 5.979], [9.09, 0.461, 18.823], [1.507, 3.139, 6.365], [9.418, 0.23, 6.196], [1.892, 8.182, 10.211], [2.141, 4.634, 6.126], [0.182, 6.115, 6.188], [5.911, 2.78, 10.404], [10.441, 2.784, 6.033], [6.279, 2.517, 6.17], [1.749, 6.162, 6.518], [7.219, 9.412, 7.048], [8.988, 1.961, 8.119], [2.515, 9.442, 12.296], [9.353, 2.19, 12.786], [2.459, 2.173, 5.468], [8.832, 9.543, 7.149], [4.745, 2.962, 12.859], [4.632, 8.515, 11.307], [8.402, 5.503, 11.208], [0.122, 8.491, 12.496], [9.32, 8.074, 6.753], [2.61, 7.685, 8.838], [4.846, 8.746, 6.509], [6.202, 2.205, 7.768], [6.778, 5.261, 6.97], [9.005, 8.537, 12.149], [9.443, 6.507, 7.124], [0.256, 1.168, 10.106], [6.849, 1.533, 12.601], [1.699, 2.822, 7.96], [9.465, 6.393, 8.756], [7.808, 2.2, 5.718], [10.115, 0.884, 17.607], [6.105, 6.511, 10.827], [3.26, 8.761, 6.286], [1.187, 8.095, 18.679], [5.09, 1.649, 5.453], [9.194, 1.832, 6.494], [8.588, 10.041, 12.598], [1.61, 8.15, 11.819], [9.324, 9.931, 8.647], [0.416, 6.17, 10.88], [3.969, 6.852, 9.152], [2.619, 8.9, 7.763], [6.53, 4.688, 8.47], [1.48, 1.852, 12.481], [5.503, 1.987, 11.782], [3.077, 2.262, 8.596], [6.088, 8.315, 7.415], [6.265, 6.781, 6.925], [9.434, 6.441, 10.33], [2.75, 1.73, 10.087], [3.602, 1.123, 5.938], [4.641, 0.626, 11.561], [8.343, 5.433, 6.625], [1.749, 6.509, 8.126], [4.565, 9.764, 13.833], [8.978, 7.997, 10.631], [5.746, 3.326, 8.846], [9.359, 0.92, 9.316], [5.126, 7.546, 10.119], [5.972, 8.356, 9.048], [3.092, 10.142, 5.435], [4.138, 3.494, 8.696], [3.166, 9.746, 16.907], [0.249, 7.842, 22.541], [0.298, 9.593, 24.496], [9.35, 6.066, 20.736], [1.664, 9.591, 23.021], [4.174, 6.001, 20.346], [1.571, 5.025, 15.945], [6.912, 2.584, 23.04], [0.076, 7.77, 20.359], [5.501, 0.839, 22.551], [7.977, 2.654, 19.106], [1.326, 6.061, 20.803], [9.504, 4.335, 24.132], [1.404, 9.722, 20.787], [8.356, 9.589, 24.561], [0.134, 4.388, 20.383], [0.384, 2.65, 15.165], [8.024, 4.334, 22.753], [6.736, 4.302, 18.928], [6.912, 6.085, 23.039], [3.099, 9.589, 24.555], [8.358, 6.088, 24.561], [1.663, 2.59, 23.018], [6.377, 9.623, 20.737], [7.937, 5.999, 19.342], [2.109, 6.747, 12.549], [6.698, 2.569, 20.862], [6.916, 9.586, 23.035], [6.529, 7.556, 18.951], [9.287, 9.438, 20.699], [5.542, 2.584, 24.512], [5.497, 4.334, 22.553], [1.662, 6.091, 23.021], [2.778, 7.841, 22.737], [1.236, 3.988, 18.585], [8.027, 7.836, 22.748], [9.502, 7.837, 24.131], [5.232, 4.305, 20.375], [9.209, 5.336, 16.259], [5.498, 7.83, 22.552], [8.357, 2.584, 24.565], [9.505, 0.838, 24.13], [5.543, 6.083, 24.512], [2.454, 9.68, 18.722], [0.247, 4.34, 22.54], [5.367, 1.002, 20.413], [6.585, 1.088, 18.788], [10.372, 10.337, 16.474], [0.3, 2.59, 24.497], [2.706, 2.602, 19.344], [3.909, 8.644, 19.505], [4.246, 4.338, 24.133], [5.542, 9.587, 24.502], [5.25, 7.644, 20.498], [4.122, 2.632, 20.863], [2.781, 0.839, 22.735], [1.406, 2.64, 20.892], [4.246, 7.837, 24.133], [6.677, 5.984, 20.951], [9.052, 7.7, 18.791], [10.384, 0.636, 20.541], [2.777, 4.343, 22.737], [0.298, 6.088, 24.498], [7.74, 9.326, 19.053], [0.252, 0.844, 22.539], [4.247, 0.837, 24.132], [4.024, 3.896, 18.692], [9.242, 4.447, 18.791], [8.029, 0.837, 22.745], [10.463, 4.062, 16.789], [3.1, 2.59, 24.548], [3.1, 6.092, 24.553], [1.978, 5.948, 14.472], [4.498, 4.705, 12.842], [9.362, 7.821, 16.008], [0.358, 2.838, 13.476], [9.369, 2.313, 17.328], [9.399, 2.505, 20.489], [3.709, 0.834, 19.167], [1.854, 10.199, 14.803], [0.967, 4.584, 13.239], [3.398, 4.827, 11.445], [5.581, 0.164, 16.143], [7.457, 9.388, 17.134], [7.915, 7.464, 12.852], [1.567, 7.521, 15.055], [3.66, 5.322, 14.263], [1.0, 3.664, 10.704], [6.196, 5.308, 12.996], [3.049, 6.222, 17.866], [1.623, 5.093, 11.586], [1.002, 1.01, 18.612]]}, "structure_after_r2SCAN": {"cell_angstrom": [10.5, 10.5, 30.0], "elements": "O Si Si O O Si Si O O Si O O O O O O Si Si O O O O O Si O O O O O Si O O Si Si Si O O O O O Si O Si O O Si O Si O O O O O O Si Si Si O Si O Si O O O O O Si Si Si O O O O O O O Hf O O Hf Hf O Hf O Hf O O Hf O O O Hf O O Hf O Hf O O Hf O O O O Hf O O O Hf Hf O O O Hf O Hf O Hf O O O Hf O Hf O Hf O O O Hf O O Hf O O Hf O Hf O O O Hf O O Ge Ge Ra Ge O O O Ra O O Ra O O O O O O Ra Ge O", "tags": "01110110100100100000110011110000010110001101001101000110001101001101100012212112121121211212222111121122221221122221211121122112121112212211212211111111111111111111", "positions_angstrom": [[3.617, 1.126, 7.569], [1.421, 2.046, 10.822], [8.353, 1.034, 12.089], [8.289, 1.04, 10.479], [2.63, 7.328, 5.742], [7.155, 6.169, 12.004], [4.18, 9.678, 12.313], [6.095, 4.151, 5.979], [9.456, -0.71, 18.925], [1.507, 3.139, 6.365], [9.418, 0.23, 6.196], [1.81, 8.21, 10.146], [2.141, 4.634, 6.126], [0.182, 6.115, 6.188], [5.919, 2.738, 10.386], [10.441, 2.784, 6.033], [6.279, 2.517, 6.17], [1.749, 6.162, 6.518], [7.219, 9.412, 7.048], [8.988, 1.961, 8.119], [2.519, 9.42, 12.292], [9.384, 2.129, 12.706], [2.459, 2.173, 5.468], [8.832, 9.543, 7.149], [4.816, 2.874, 12.854], [4.607, 8.498, 11.267], [8.374, 5.452, 11.183], [0.16, 8.393, 12.507], [9.32, 8.074, 6.753], [2.61, 7.685, 8.838], [4.846, 8.746, 6.509], [6.202, 2.205, 7.768], [6.778, 5.261, 6.97], [9.056, 8.473, 12.154], [9.443, 6.507, 7.124], [0.286, 1.199, 10.036], [6.891, 1.466, 12.568], [1.699, 2.822, 7.96], [9.465, 6.393, 8.756], [7.808, 2.2, 5.718], [10.485, -0.346, 17.683], [6.106, 6.501, 10.832], [3.26, 8.761, 6.286], [1.704, 6.824, 18.839], [5.09, 1.649, 5.453], [9.194, 1.832, 6.494], [8.624, 9.976, 12.54], [1.642, 8.134, 11.76], [9.324, 9.931, 8.647], [0.389, 6.039, 10.925], [3.969, 6.852, 9.152], [2.619, 8.9, 7.763], [6.53, 4.688, 8.47], [1.544, 1.608, 12.399], [5.544, 1.912, 11.767], [3.077, 2.262, 8.596], [6.088, 8.315, 7.415], [6.265, 6.781, 6.925], [9.445, 6.376, 10.337], [2.795, 1.674, 10.059], [3.602, 1.123, 5.938], [4.662, 0.566, 11.59], [8.343, 5.433, 6.625], [1.749, 6.509, 8.126], [4.647, 9.531, 13.82], [9.001, 7.937, 10.639], [5.746, 3.326, 8.846], [9.377, 0.918, 9.304], [5.129, 7.534, 10.117], [5.972, 8.356, 9.048], [3.092, 10.142, 5.435], [4.138, 3.494, 8.696], [3.657, 8.245, 17.077], [0.757, 6.589, 22.603], [0.805, 8.34, 24.558], [9.846, 4.839, 20.714], [2.171, 8.339, 23.083], [4.703, 4.762, 20.431], [1.932, 3.906, 16.198], [7.42, 1.332, 23.102], [0.538, 6.526, 20.43], [6.009, -0.413, 22.613], [8.45, 1.39, 19.246], [1.822, 4.798, 20.901], [10.012, 3.083, 24.194], [1.901, 8.515, 20.888], [8.864, 8.336, 24.623], [0.635, 3.136, 20.483], [0.395, 2.009, 15.114], [8.531, 3.082, 22.815], [7.229, 3.051, 18.966], [7.42, 4.833, 23.101], [3.607, 8.337, 24.618], [8.866, 4.836, 24.623], [2.171, 1.338, 23.08], [6.911, 8.396, 20.785], [8.454, 4.765, 19.275], [2.2, 6.756, 12.42], [7.188, 1.305, 20.953], [7.423, 8.334, 23.097], [6.97, 6.283, 18.965], [9.788, 8.205, 20.77], [6.05, 1.332, 24.574], [6.004, 3.082, 22.615], [2.17, 4.839, 23.083], [3.286, 6.589, 22.799], [1.698, 2.755, 18.674], [8.534, 6.584, 22.81], [10.01, 6.585, 24.193], [5.753, 3.072, 20.421], [9.459, 4.376, 16.774], [6.006, 6.578, 22.615], [8.865, 1.332, 24.627], [10.012, -0.415, 24.192], [6.051, 4.83, 24.574], [2.93, 8.424, 18.867], [0.754, 3.087, 22.602], [5.815, -0.249, 20.45], [6.938, -0.006, 18.832], [10.592, 9.138, 16.503], [0.807, 1.338, 24.559], [3.202, 1.407, 19.4], [4.396, 7.524, 19.804], [4.753, 3.086, 24.196], [6.049, 8.334, 24.564], [5.778, 6.397, 20.575], [4.616, 1.394, 20.907], [3.288, -0.414, 22.797], [1.917, 1.393, 20.96], [4.753, 6.585, 24.196], [7.228, 4.738, 20.979], [9.511, 6.529, 18.826], [10.856, -0.61, 20.614], [3.284, 3.091, 22.799], [0.806, 4.836, 24.56], [8.192, 8.057, 19.086], [0.759, -0.408, 22.601], [4.754, -0.415, 24.194], [4.528, 2.682, 18.751], [9.717, 3.116, 18.957], [8.537, -0.416, 22.807], [10.744, 2.993, 17.018], [3.608, 1.337, 24.61], [3.608, 4.839, 24.615], [2.012, 4.96, 14.83], [4.568, 4.589, 12.89], [9.245, 6.76, 15.803], [0.44, 2.425, 13.476], [9.843, 1.128, 17.414], [9.891, 1.244, 20.633], [4.169, -0.348, 19.122], [2.203, 8.839, 15.004], [1.111, 4.235, 13.367], [3.47, 4.767, 11.526], [5.804, -0.746, 16.393], [7.71, 8.292, 17.242], [7.962, 7.394, 12.867], [1.307, 6.447, 15.193], [3.749, 5.012, 14.386], [1.134, 3.635, 10.793], [6.221, 5.301, 13.028], [3.551, 5.053, 18.025], [1.696, 5.095, 11.689], [1.406, -0.308, 18.637]]}, "run_times": ["melt and quench of 2 cells with the learned potential PET-MAD, 64 runs (164 atoms): 2,034 to 4,594 s each on 4 vCPUs (AMD EPYC, Intel Xeon).", "r²SCAN relaxation, 128 runs (164 atoms): 271 to 3,019 s each on 16 vCPUs (AMD EPYC, Intel Xeon).", "HSE06 single point, 4 runs (164 atoms): 438 to 837 s each on 16 vCPUs (AMD EPYC, Intel Xeon)."]}